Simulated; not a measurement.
{"formula": "Li3Pu3SnS8", "space_group": "R-3m", "property": "magnetic ground state among collinear orders", "method": {"name": "r²SCAN", "program": "dft", "known_error": "On compounds of Ce, Yb and the actinides in our tests, it told rightly whether a magnet has a net moment or is an antiferromagnet in 29 of 41, and gave moments to 30 of 43 that have no magnetic order."}, "notes": ["The moments are spins alone, and a site's is that within a sphere whose radius is about 0.4 of its atom's shortest bond.", "A label such as S1 counts that element's sites, in the structure's order.", "The values with spin–orbit coupling rest on a further run, with no atom moved and the spins started along c. All the others leave it out. A small change in an actinide's spin doesn't show that the coupling matters little.", "The polarisation is averaged over about 0.1 eV.", "A partly filled 5f shell has several states in r²SCAN, and a calculation can end in one that is up to 0.1 eV per atom above the lowest, with another gap and another ranking of the magnetic orders.", "The moments on plutonium are the spins alone, without the orbital moment, which opposes the spin and is usually as large or larger. The real moments on plutonium, and their order, may be quite different, or they may vanish. With five 5f electrons plutonium's real moment is about 1 μB at most, and with six it is zero, so a larger spin here doesn't mean a larger real moment.", "r²SCAN can give a metal moments that are too large, or that the real one lacks, and can choose the wrong order."], "caution": "Some of these results are doubtful; see the notes after them.", "values": {"magnetic_order": "ferromagnetic", "kind_of_order_is_decided_in_this_method": false, "net_moment_μB_per_formula_unit": 14.96, "magnetisation_T": 0.52, "site_moments_μB": {"Pu": 4.7, "Sn": 0.04, "S1": -0.08, "S2": -0.04}, "spin_polarisation_at_fermi_level_percent": 88, "with_spin_orbit": {"sizes_of_spin_moments_μB": {"Pu": 4.5}, "net_spin_moment_μB_per_formula_unit": 14.45}, "without_it_on_the_same_k_points": {"sizes_of_spin_moments_μB": {"Pu": 4.7}, "net_spin_moment_μB_per_formula_unit": 14.97}, "list_of_orders": [{"order": "parallel spins", "energy_meV_per_magnetic_atom": 0}, {"order": "spins opposed in none of the Pu–Pu pairs at 3.98 Å, all at 6.53 Å and none at 6.90 Å", "energy_meV_per_magnetic_atom": 0.8}, {"order": "spins opposed in 1/3 of the Pu–Pu pairs at 3.98 Å, 1/3 at 6.53 Å and 2/3 at 6.90 Å", "energy_meV_per_magnetic_atom": 23}, {"order": "spins opposed in 2/3 of the Pu–Pu pairs at 3.98 Å, 1/3 at 6.53 Å and 2/3 at 6.90 Å", "energy_meV_per_magnetic_atom": 30}]}, "structure": {"cell": {"a": 7.966, "c": 18.332}, "sites": [["Li", "9d", 0.5, 0, 0.5], ["Pu", "9e", 0.5, 0, 0], ["Sn", "3a", 0, 0, 0], ["S", "6c", 0, 0, 0.2494], ["S", "18h", 0.1548, 0.8452, 0.0807]], "relaxed_in": "r²SCAN", "starting_structure": "a calculated one from the Alexandria database"}, "ground_state": {"method": "r²SCAN", "program": "dft", "energy_above_hull_meV_per_atom": 37}, "notes_on_the_results": {"notes": ["By their coarse meshes of k-points, the list's energies can be several meV off.", "The magnetic order is undecided, since the lowest states are too close to rank with confidence. One of them has opposed spins and no net moment, and the values are for another.", "This is the lowest state found from seven collinear starts. The list's distances and energies, per Pu, are from rougher runs with fewer k-points, on the structure relaxed from parallel spins. With the full k-points, and relaxed only where that promised a gain, the best other state lies 0.3 meV per Pu higher. The list leaves out further states, from +31 up.", "It isn't a half-metal: the minority spin has a gap of 1.51 eV, but the Fermi level lies 0.26 eV above it. r²SCAN puts the filled 5f levels of plutonium too high and the empty ones too low, which can close a gap, and then makes its magnetic order and spin polarisation unreliable.", "Spin–orbit coupling takes the ground state's density of states at the Fermi level from 0.22 to 0.27 per eV per atom."]}}